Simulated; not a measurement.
{"material": "amorphous Ga₆₀Zn₄₀ oxide", "family": "amorphous oxide semiconductors", "design": {"base": "Zn", "second": "Ga", "second_percent": 60, "third": null, "third_percent": 0, "fourth": null, "fourth_percent": 0}, "nominal_atomic_percent": {"Ga": 26.09, "O": 56.52, "Zn": 17.39}, "method": "One cell of this glass, which learned potentials quenched from the melt and DFT then relaxed. One cell's values scatter about the glass's. Springs kept the hot anions from pairing. So fast a quench leaves more disorder than a real glass has, and the composition may really crystallise or unmix. VASP then calculated the cells in r²SCAN+rVV10 at one k-point, without spin. A cell counts as relaxed if no force is over 0.15 eV/Å. A learned potential proposes how the ions follow a strain or a field, and directions in which it slides are pinned. That can leave one cell's modulus a fifth too high. The moduli are Voigt's averages, an upper bound. Neighbours are counted within 1.32 times the cation's usual distance to its three nearest anions, and their means are over the cations. The mean bond length averages each kind of bond's median. The formation energy is from the elements' crystals and molecules, whose runs had their own cutoff and k-meshes, with no correction. The electrons' responses are plain r²SCAN's. The spectrum is of independent electrons on a finer mesh, with the empty bands raised by HSE06's shift. Tauc's line is fitted where α is 30,000 to 200,000 per cm, and no gap is given where it ends well below the cells' lowest transitions. The index is at 633 nm, from ε∞ in a finite field, with that spectrum's dispersion.", "check_against_measurements": {"summary": "Against measurements on dense films and bulk glasses of oxides and oxynitrides, this method's mean error, and its root-mean-square error in a change, were: density 1% low and 5% (45 cases); Young's modulus 18% low and 21% (29 cases); index 1% high and 3% (34 cases); dielectric constant κ 3% low and 37% (76 cases); Tauc gap 13% low and 23% (31 cases, and 1 with no value). Over amorphous materials of all sorts, they were 1% high and 2% for 50 bond lengths, and 1% high and 13% for 53 coordination numbers. No formation energy or thermal conductivity was compared.", "properties": {"density": {"bar": "met", "least_change_taken_as_resolved": "12%"}, "Young's modulus": {"bar": "missed, with an error in a change of 21% (23% among films), against a bar of 11% and 64% for predicting no change", "least_change_taken_as_resolved": "26%"}, "refractive index": {"bar": "missed, with an error in a change of 4.1% among films, against a bar of 3.5% and 19% for predicting no change", "least_change_taken_as_resolved": "7%"}, "dielectric constant κ": {"bar": "missed, with an error in a change of 37% (45% among films), against a bar of 15% and 90% for predicting no change", "least_change_taken_as_resolved": "57%"}, "mean bond length": {"bar": "missed, with an error in a change of 2.7% among films, against a bar of 2% and 22% for predicting no change", "least_change_taken_as_resolved": "4%"}, "mean coordination number": {"bar": "missed, with an error in a change of 13% (15% among films), against a bar of 10% and 69% for predicting no change", "least_change_taken_as_resolved": "17%"}}}, "atoms_in_the_cell": {"Ga": 26, "O": 56, "Zn": 17}, "density_g_per_cm3": 5.035, "youngs_modulus_gpa": 96.578, "mean_coordination": 4.163, "mean_bond_length_angstrom": 1.903, "formation_energy_ev_per_atom": -1.847, "bulk_modulus_gpa": 93.39, "shear_modulus_gpa": 36.372, "failures": [], "structure_from_the_learned_potential": {"cubic_cell_side_angstrom": 10.82, "positions_angstrom": {"Ga": [[0.224, 1.75, 1.942], [4.703, 3.677, 6.063], [9.348, 5.133, 7.397], [7.915, 2.533, 0.844], [7.364, 1.572, 6.065], [1.906, 10.182, 8.225], [9.816, 3.398, 4.522], [2.21, 10.207, 2.664], [9.776, 10.363, 6.914], [0.738, 9.033, 0.113], [7.286, 1.241, 3.376], [3.187, 4.464, 8.994], [6.173, 0.323, 9.923], [7.799, 7.785, 7.891], [4.059, 1.545, 7.996], [9.884, 4.654, 1.864], [2.632, 6.371, 6.55], [0.79, 2.811, 9.938], [8.752, 2.085, 8.788], [6.242, 3.975, 8.344], [5.093, 5.513, 0.296], [6.656, 4.435, 3.264], [4.799, 9.442, 7.374], [9.34, 7.759, 2.156], [0.443, 0.645, 5.034], [6.187, 7.223, 2.769]], "O": [[2.629, 0.894, 8.969], [0.919, 0.61, 3.237], [5.402, 0.253, 8.191], [10.791, 3.36, 2.862], [10.423, 5.996, 8.612], [1.677, 3.514, 8.484], [1.667, 2.109, 0.741], [3.459, 4.722, 10.804], [6.257, 0.764, 4.853], [6.275, 2.734, 6.897], [3.956, 6.852, 5.303], [1.855, 8.549, 3.439], [4.866, 0.361, 0.354], [6.313, 4.682, 10.031], [0.609, 9.235, 9.131], [8.495, 2.048, 4.618], [3.633, 2.053, 6.247], [7.962, 7.156, 9.58], [8.583, 4.638, 3.378], [10.35, 1.665, 9.423], [9.331, 1.375, 1.368], [6.816, 2.725, 2.318], [3.761, 0.21, 3.118], [4.925, 8.496, 2.859], [6.143, 8.234, 7.211], [1.99, 10.137, 0.856], [9.284, 8.76, 7.506], [7.333, 1.85, 10.017], [10.43, 6.379, 1.519], [3.34, 9.015, 8.431], [7.173, 10.676, 2.246], [1.182, 7.495, 6.322], [8.055, 6.319, 6.773], [2.83, 4.58, 5.919], [0.833, 10.804, 6.852], [1.689, 7.404, 0.172], [2.397, 5.366, 2.697], [5.14, 3.955, 4.293], [7.394, 9.853, 10.228], [0.511, 4.287, 0.239], [4.967, 7.303, 10.698], [6.723, 6.318, 4.297], [5.714, 5.518, 2.03], [7.581, 7.677, 1.662], [0.321, 2.38, 5.483], [10.053, 9.161, 1.16], [9.961, 4.782, 5.726], [5.339, 5.088, 7.143], [3.905, 9.872, 5.844], [4.489, 3.152, 8.748], [8.331, 3.869, 8.357], [8.541, 0.901, 7.338], [9.666, 7.573, 3.923], [8.687, 4.155, 0.565], [2.889, 6.17, 8.382], [10.001, 10.147, 5.067]], "Zn": [[5.267, 10.263, 2.064], [8.552, 10.381, 0.902], [3.767, 8.564, 4.415], [0.1, 7.727, 7.905], [0.399, 6.054, 10.348], [8.685, 6.208, 4.817], [1.682, 3.153, 6.539], [3.321, 7.575, 9.744], [1.67, 7.01, 2.158], [0.304, 8.393, 4.823], [3.044, 0.771, 0.086], [8.128, 5.395, 10.1], [2.182, 4.101, 1.323], [6.718, 8.115, 10.711], [3.641, 5.244, 4.065], [5.868, 6.594, 6.053], [4.304, 0.7, 4.899]]}}, "structure_relaxed_by_dft": {"cubic_cell_side_angstrom": 10.801, "positions_angstrom": {"Ga": [[0.231, 1.742, 1.93], [4.683, 3.683, 6.064], [9.337, 5.114, 7.384], [7.88, 2.539, 0.845], [7.339, 1.553, 6.059], [1.901, 10.159, 8.198], [9.798, 3.402, 4.507], [2.212, 10.187, 2.655], [9.754, 10.341, 6.901], [0.733, 9.023, 0.105], [7.284, 1.22, 3.369], [3.191, 4.469, 8.962], [6.168, 0.322, 9.88], [7.779, 7.773, 7.885], [4.031, 1.546, 7.983], [9.893, 4.637, 1.844], [2.622, 6.377, 6.536], [0.816, 2.78, 9.913], [8.749, 2.07, 8.784], [6.236, 3.958, 8.346], [5.08, 5.509, 0.303], [6.646, 4.421, 3.265], [4.784, 9.429, 7.346], [9.321, 7.746, 2.152], [0.433, 0.644, 5.022], [6.165, 7.21, 2.78]], "O": [[2.601, 0.898, 8.964], [0.918, 0.604, 3.23], [5.394, 0.262, 8.151], [10.799, 3.35, 2.857], [10.406, 5.976, 8.608], [1.68, 3.508, 8.456], [1.692, 2.101, 0.745], [3.439, 4.731, 10.782], [6.241, 0.729, 4.844], [6.267, 2.749, 6.869], [3.956, 6.85, 5.295], [1.847, 8.529, 3.435], [4.875, 0.346, 0.347], [6.316, 4.681, 10.032], [0.586, 9.228, 9.103], [8.477, 2.044, 4.614], [3.605, 2.057, 6.233], [7.971, 7.153, 9.578], [8.581, 4.62, 3.371], [10.347, 1.624, 9.414], [9.307, 1.381, 1.363], [6.782, 2.712, 2.321], [3.758, 0.238, 3.093], [4.902, 8.486, 2.864], [6.127, 8.222, 7.194], [1.994, 10.122, 0.844], [9.268, 8.726, 7.465], [7.307, 1.855, 9.992], [10.429, 6.372, 1.517], [3.336, 8.998, 8.421], [7.172, 10.636, 2.23], [1.18, 7.51, 6.309], [8.023, 6.289, 6.772], [2.824, 4.584, 5.912], [0.835, 10.779, 6.82], [1.69, 7.397, 0.17], [2.392, 5.352, 2.694], [5.134, 3.943, 4.296], [7.402, 9.831, 10.164], [0.509, 4.264, 0.237], [4.962, 7.308, 10.692], [6.715, 6.298, 4.303], [5.686, 5.507, 2.043], [7.559, 7.66, 1.665], [0.308, 2.38, 5.478], [10.036, 9.153, 1.161], [9.968, 4.79, 5.713], [5.299, 5.09, 7.174], [3.856, 9.878, 5.836], [4.49, 3.13, 8.766], [8.323, 3.854, 8.352], [8.517, 0.889, 7.336], [9.64, 7.562, 3.921], [8.673, 4.15, 0.566], [2.861, 6.179, 8.372], [9.954, 10.133, 5.045]], "Zn": [[5.266, 10.238, 2.059], [8.546, 10.371, 0.868], [3.741, 8.558, 4.417], [0.1, 7.704, 7.901], [0.433, 6.032, 10.322], [8.67, 6.199, 4.819], [1.673, 3.156, 6.513], [3.315, 7.57, 9.743], [1.648, 6.988, 2.155], [0.294, 8.389, 4.813], [3.062, 0.767, 0.088], [8.139, 5.386, 10.07], [2.188, 4.071, 1.334], [6.712, 8.108, 10.698], [3.647, 5.242, 4.049], [5.859, 6.57, 6.059], [4.285, 0.722, 4.879]]}}, "run_times": ["melt and quench on the learned potential PET-MAD-S 1.6 (with VASP's single points, to correct its pressure), 6 runs (99 to 101 atoms): 2,240 to 5,024 s each on 16 vCPUs (AMD EPYC).", "r²SCAN+rVV10 relaxation in VASP, 6 runs (99 to 101 atoms): 592 to 1,333 s each on 16 vCPUs (AMD EPYC, Intel Xeon).", "r²SCAN response to a field in VASP, 4 runs (99 to 101 atoms): 1,410 to 3,523 s each on 16 vCPUs (AMD EPYC, Intel Xeon).", "r²SCAN+rVV10 force constants in VASP, 4 runs (99 to 101 atoms): 1,129 to 1,958 s each on 16 vCPUs (AMD EPYC, Intel Xeon).", "r²SCAN+rVV10 elastic constants in VASP, 6 runs (99 to 101 atoms): 2,015 to 3,138 s each on 16 vCPUs (AMD EPYC, Intel Xeon).", "HSE06 levels in VASP, 4 runs (99 to 101 atoms): 361 to 476 s each on 16 vCPUs (AMD EPYC).", "r²SCAN optical spectrum in VASP, 4 runs (99 to 101 atoms): 1,446 to 3,432 s each on 16 vCPUs (AMD EPYC)."]}